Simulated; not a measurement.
{"formula": "Ba2SnBiSb", "space_group": "Pmmn", "property": "electric field gradients and quadrupole couplings", "method": {"name": "r²SCAN+rVV10", "program": "dft", "known_error": "In our tests on 74 crystals, 83 quadrupole couplings of various elements lay typically 10% from the measured ones, and within 25% four times in five, though small ones can be far off."}, "notes": ["The gradients are for atoms at rest. Vzz is the tensor's principal value of largest size. A coupling is the size of eQVzz/h, for the isotope's tabulated quadrupole moment Q (Stone, IAEA, INDC(NDS)-0833, 2021, and for Bi arXiv:2503.19488). The gradients are calculated with harder PAW data than usual, which can change the gradients at elements other than Bi by about a tenth.", "Spin–orbit coupling is left out, which can move the gradients at and beside Sn, Bi and Sb. In our tests it moved some heavy elements' by next to nothing, and Bi's in Bi₂Se₃ by over half."], "caution": "Some of these results are doubtful; see the notes after them.", "values": {"sites": {"Ba": {"Vzz_1e21_V_per_m2": 3.28, "asymmetry": 0.54, "isotope": "137Ba", "quadrupole_coupling_size_MHz": 18.7, "highest_NQR_line_MHz": 9.81}, "Sn": {"Vzz_1e21_V_per_m2": -29.2, "asymmetry": 0.34}, "Bi": {"Vzz_1e21_V_per_m2": -102, "asymmetry": 0.3, "Vzz_axis": "along b", "isotope": "209Bi", "quadrupole_coupling_size_MHz": 1040, "highest_NQR_line_MHz": 172}, "Sb": {"Vzz_1e21_V_per_m2": 35.5, "asymmetry": 0.47, "isotope": "121Sb", "quadrupole_coupling_size_MHz": 466, "highest_NQR_line_MHz": 134}}}, "structure": {"origin_choice": 2, "cell": {"a": 4.846, "b": 10.223, "c": 7.413}, "sites": [["Ba", "4e", 0.25, 0.5293, 0.2481], ["Sn", "2a", 0.25, 0.25, 0.5516], ["Bi", "2b", 0.25, 0.75, 0.7095], ["Sb", "2a", 0.25, 0.25, 0.9478]], "relaxed_in": "r²SCAN+rVV10", "starting_structure": "a calculated one from the Alexandria database"}, "ground_state": {"method": "r²SCAN+rVV10", "program": "dft", "energy_above_hull_meV_per_atom": 46, "magnetic_order": "none"}, "notes_on_the_results": {"notes": ["By Löwdin's projections, Bi's p orbital along the axis of Vzz holds 1.38 electrons, and the two across it 0.92 each on average. These counts move charge from anions to cations, so they compare only between sites with like neighbours, and to about 0.03 electron. In our tests such counts followed large changes of a gradient, but not always those of about 10%.", "At Ba, Sn and Sb, a coarser mesh of k-points may change the gradient by up to a quarter, or by 0.04 × 10²¹ V/m² where it is small."]}, "run_times": {"this_property": ["r²SCAN+rVV10 single point with electric field gradients, 2 runs (10 atoms, 800 eV cutoff): 72 s (540 k-points) and 1.7 min (1,092 k-points) on 16 vCPUs (AMD EPYC).", "r²SCAN+rVV10 single point (10 atoms, 240 k-points): 19 s on 16 vCPUs (AMD EPYC).", "Together these used 51 vCPU-minutes."]}}